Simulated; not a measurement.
{"formula": "AuSbO4", "space_group": "Cc", "property": "electric field gradients and quadrupole couplings", "method": {"name": "r²SCAN", "program": "dft", "known_error": "These runs use's own PAW data, which differ from the ground state's."}, "notes": ["The gradients are for atoms at rest. Vzz is the tensor's principal value of largest size. A coupling is the size of eQVzz/h, for the isotope's tabulated quadrupole moment Q (Stone, IAEA, INDC(NDS)-0833, 2021). A site's number counts its element's sites in the structure's order.", "Spin–orbit coupling is left out, which can move the gradients at and beside Au and Sb. In our tests it moved some heavy elements' by next to nothing, and Bi's in Bi₂Se₃ by over half.", "The remaining notes are on the crystal's structure and ground state.", "With spin–orbit coupling a gap in r²SCAN is usually too narrow, so it needn't be nearer the real one than the gap without."], "caution": "Some of these results are doubtful; see the notes after them.", "values": {"sites": {"Au": {"Vzz_1e21_V_per_m2": -20.4, "asymmetry": 0.31, "Vzz_axis": "at 84° to its shortest bond (to O)", "isotope": "197Au", "quadrupole_coupling_size_MHz": 270, "highest_NQR_line_MHz": 137}, "Sb": {"Vzz_1e21_V_per_m2": -19.0, "asymmetry": 0.75, "isotope": "121Sb", "quadrupole_coupling_size_MHz": 250, "highest_NQR_line_MHz": 68.9}, "O1": {"Vzz_1e21_V_per_m2": 15.1, "asymmetry": 0.99, "isotope": "17O", "quadrupole_coupling_size_MHz": 9.33, "highest_NQR_line_MHz": 2.47}, "O2": {"Vzz_1e21_V_per_m2": -15.3, "asymmetry": 0.15, "isotope": "17O", "quadrupole_coupling_size_MHz": 9.47, "highest_NQR_line_MHz": 2.83}, "O3": {"Vzz_1e21_V_per_m2": -17.3, "asymmetry": 0.22, "isotope": "17O", "quadrupole_coupling_size_MHz": 10.7, "highest_NQR_line_MHz": 3.17}, "O4": {"Vzz_1e21_V_per_m2": 14.1, "asymmetry": 0.48, "isotope": "17O", "quadrupole_coupling_size_MHz": 8.74, "highest_NQR_line_MHz": 2.52}}}, "structure": {"cell": {"a": 6.79, "b": 8.841, "c": 5.526, "beta": 118.63}, "sites": [["Au", "4a", 0, 0.1133, 0], ["Sb", "4a", 0.022, 0.3668, 0.5155], ["O", "4a", 0.1416, 0.2375, 0.3344], ["O", "4a", 0.192, 0.2169, 0.8453], ["O", "4a", 0.3258, 0.4813, 0.6613], ["O", "4a", 0.4198, 0.0227, 0.2314]], "relaxed_in": "r²SCAN", "starting_structure": "a calculated one from the Alexandria database"}, "ground_state": {"method": "r²SCAN", "program": "dft", "energy_above_hull_meV_per_atom": 78, "magnetic_order": "none"}, "notes_on_the_results": {"notes": ["By Löwdin's projections in the DFT code, Au's d orbitals hold 8.97 electrons, and dxy + dx²−y² − (dxz + dyz)/2 − dz² is −0.75, with z along the axis of Vzz. These counts move charge from anions to cations, so they compare only between sites with like neighbours, and to about 0.03 electron. A positive imbalance makes Vzz more positive, but uneven p orbitals, which aren't counted, often outweigh it.", "The gradient at Au is less sure than the known error says. Those of linear gold(I) were 11 to 38% too small, and those of square-planar gold(III) up to 1.9 mm/s off, most of all where the measured one is near zero.", "Where the asymmetry is near 1, Vzz's sign and axis say little.", "The remaining notes are on the crystal's structure and ground state.", "Another structure of this formula, one from Alexandria in space group Cmmm, lies 35 meV per atom below the crystal.", "In our tests on compounds of Rh, Ir, Pd, Pt or Au with oxygen or a halogen, so narrow a gap in r²SCAN was typically 45 to 65% narrower than HSE06's, which may itself be too wide."]}, "run_times": {"this_property": ["r²SCAN single point with electric field gradients (12 atoms, 294 k-points): 23 s on 4 vCPUs (Intel Xeon).", "r²SCAN single point (12 atoms, 294 k-points): 54 s on 4 vCPUs (Intel Xeon).", "Together these used 5.1 vCPU-minutes."]}}